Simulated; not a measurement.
{"formula": "Ti3WN4", "space_group": "Pm-3m", "property": "a calculation that gave no result", "of": {"calculation": "a core-hole calculation", "settings": {"element": "Ti", "functional": "hse06"}}, "method": {"name": "a core-hole calculation in HSE06, for the crystal as relaxed in r²SCAN", "program": "dft"}, "structure": {"cell": {"a": 4.253}, "sites": [["Ti", "3c", 0, 0.5, 0.5], ["W", "1a", 0, 0, 0], ["N", "1b", 0.5, 0.5, 0.5], ["N", "3d", 0.5, 0, 0]], "relaxed_in": "r²SCAN", "starting_structure": "an ordered model of a disordered alloy, made by putting other elements into a structure from the Materials Project or the Crystallography Open Database and relaxing it with the learned potential PET-OMat"}, "ground_state": {"method": "r²SCAN", "program": "dft", "energy_above_hull_meV_per_atom": 138, "magnetic_order": "none"}, "notes_on_the_results": {"notes": ["The DFT code gave no binding energy, since with the hole the supercell's moments or occupations changed by more than it allows for a hole."]}, "run_times": {"this_calculation": ["HSE06 single point (8 atoms, 432 k-points): 38 s on 16 vCPUs (AMD EPYC).", "HSE06 ΔSCF core-level binding energy from a ground state and a spin-polarised core-hole run, with its final state rejected (64 atoms, 54 k-points): 37 min on 32 vCPUs (AMD EPYC).", "Together these used 20 vCPU-hours."]}}